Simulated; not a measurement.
{"step": "Al(CH3)2F* → Al(CH3)F* + CH3*", "face": "Al₃Ti(110)", "about": "Part of a network of reactions for the thermal atomic layer deposition of Al3Ti on itself. The slab was cut from the crystal at rev-vdW-DF2's lattice (a = 3.833, c = 8.610 Å), and is 8.1 Å thick, with its lowest 57% of atoms held and Al outermost. In rev-vdW-DF2 it had the lowest surface energy of 23 endings of 9 low-index faces that aren't polar, each in its smallest cell, at chemical potentials midway between those of the film's equilibria with its two neighbouring solids. In rev-vdW-DF2's tests of this slab with Cl, CO and an adatom, a finer k-mesh than the energies' moved an energy of adsorption by up to 0.03 eV (1.9%), a wider cell (where the site was the same) by 0.007 eV (0.5%), and more held layers by 0.07 eV (4.5%), where the percentages are of those energies' mean size.", "method": "Plane-wave PAW DFT in our DFT code. rev-vdW-DF2 made the structures and vibrations, from starts that learned potentials proposed, and r²SCAN+rVV10, optB88-vdW and RPBE are single points on those structures. optB88-vdW is close kin to rev-vdW-DF2, so their agreement shows little, and RPBE has no dispersion, so it binds large fragments too weakly. A star marks what is adsorbed. Each fragment is alone in its cell on a clean face, where a film that grows is crowded and rough. Energies are electronic, with no zero-point energy unless they say so. The slab is Al66Ti18, with its lowest 48 atoms held, in a cell of 1.40 nm² by 25 Å, with a dipole correction. Its k-mesh is 2×2 shifted for structures and 3×3 shifted for energies, which are extrapolated from a Gaussian smearing of 0.2 eV. Each energy had a search for lower electronic states. rev-vdW-DF2's also tested for a magnet, and the other methods have spin only where it found one. Wavenumbers are with the slab held still, so by the reduced mass the stretch of a bond to one of its atoms is too low, by up to about half where that atom is much the lighter. Reactants and products are each at their lowest found, and apart, from runs that aren't among those timed here. Free molecules and solids were relaxed in rev-vdW-DF2 too, in cells and meshes of their own, and each method has one cutoff for them and the slab. Atoms count as bonded within 1.22 times the sum of their covalent radii plus 0.1 Å, and hollows of different stacking aren't told apart.", "search": "The learned potential PET-MAD began 18 scans and 40 guesses with the bonds half made, and refined the lowest, which it also tried at 24 other places. Another learned potential climbed from 32 copies of the lowest tops. DFT tried 1 of the lowest paths, and a lower one may exist. Moves between sites and conformers are taken to be faster than the step. One calculator jumped between all these structures, which is the likely cause of any warning on its trajectory's energy.", "known_errors": ["Against 15 barriers of small molecules on Ru, Rh, Ir and NiAl, derived from measurements (three are those of functionals that match molecular beams, one of them RPBE), the mean absolute error was 0.41 eV (46% of the mean size) in rev-vdW-DF2, 0.50 (55%) in r²SCAN+rVV10, 0.35 (39%) in optB88-vdW and 0.16 (18%) in RPBE. On average rev-vdW-DF2 put the 7 from the gas 0.56 eV (77%) too low, the 5 splittings on the surface 0.29 eV (31%) too low and the 3 recombinations 0.28 eV (22%) too high. In rev-vdW-DF2, 29 differences between them of over 0.2 eV (0.87 on average) were 58% off, and 86% had the right sign. So rev-vdW-DF2 missed our pass mark (0.2 eV and 25%, with differences under 50% off and 85% right in sign). RPBE met it. Trends between faces are barely tested. No measured case had a halogen, a precursor or a large ligand, or was on Mo or a silicide.", "In all 26 whole reactions that were checked against tabulated enthalpies (of metal halides, carbonyls and RuO₄), all four methods put the way from the gaseous precursor to the film too far uphill, by a mean 1.6 to 1.9 eV a molecule (47% to 57% of the mean size). Their spread doesn't show this error, and how it's shared among the steps is unknown.", "A random 162 steps were searched again on PET-MAD alone, about three times as hard and from another seed. In rev-vdW-DF2 its top was over 0.1 eV lower (about 14% of a typical barrier) in 24, and that much higher in 11. Only 10 of the lower ones were converged saddles that lead to the products, and those were at most 0.5 eV lower.", "As a test of the program alone, VASP made r²SCAN+rVV10 single points on the same structures for 1099 steps of smaller fragments without spin. Its barriers differed from our DFT code's by a mean 0.004 eV (0.6% of their mean size), and by at most 0.03."], "outcome": "The top is a saddle that was converged on DFT's forces, with a negative curvature along its mode. DFT relaxations from its two sides gave the structures before and after it. Those could stop at 0.05 eV/Å, so either may be a shelf and no true minimum.", "top_above_the_reactants_eV": {"rev-vdW-DF2": 0.03, "r²SCAN+rVV10": 0.03, "optB88-vdW": 0.03, "RPBE": 0.04, "range": "0.01 eV, of values near zero (0.00 eV without RPBE)"}, "top_above_the_free_molecule_eV": {"rev-vdW-DF2": -1.3, "r²SCAN+rVV10": -1.53, "optB88-vdW": -1.29, "RPBE": -0.53, "range": "1.00 eV, 86% of their mean size (0.24 eV without RPBE)", "signs": "agree"}, "reaction_energy_eV": {"rev-vdW-DF2": 0.02, "r²SCAN+rVV10": 0.09, "optB88-vdW": 0.0, "RPBE": -0.11, "range": "0.20 eV, of values near zero (0.09 eV without RPBE)", "signs": "differ, but only by RPBE's"}, "rates": {"about": "By transition-state theory, at kT/h over the highest in free energy of the top and the two sides, with no tunnelling, diffusion or count of equivalent paths. Where two fragments meet, a constant is per site, and is to be multiplied by both coverages. The adsorbate's atoms vibrate harmonically on a rigid slab, with imaginary modes and those under 50 cm⁻¹ raised to that, which understates the entropy of what is loosely bound.", "°C": [200, 300, 400], "forward": {"rev-vdW-DF2_zero_point_change_to_the_top_eV": 0.01, "rev-vdW-DF2_prefactor_over_the_top_at_300_°C_per_s": "1.3e+12", "log10_rate_constant_per_s": {"rev-vdW-DF2": [11.7, 11.8, 11.8], "r²SCAN+rVV10": [11.8, 11.8, 11.9], "optB88-vdW": [11.7, 11.8, 11.8], "RPBE": [11.7, 11.7, 11.8], "range": [0.1, 0.1, 0.1], "range_without_RPBE": [0.1, 0.0, 0.1]}}, "backward": {"rev-vdW-DF2_zero_point_change_to_the_top_eV": 0.02, "rev-vdW-DF2_prefactor_over_the_top_at_300_°C_per_s": "1.7e+11", "log10_rate_constant_per_s": {"rev-vdW-DF2": [11.0, 11.0, 11.0], "r²SCAN+rVV10": [11.8, 11.7, 11.6], "optB88-vdW": [10.8, 10.9, 10.9], "RPBE": [9.5, 9.8, 10.0], "range": [2.3, 1.9, 1.6], "range_without_RPBE": [1.0, 0.8, 0.7]}}, "from_the_gas": {"about": "Of an ideal gas that is trapped at every collision, and then either leaves or takes this step, on 15 sites a nm².", "collisions_per_site_and_s_at_10_Pa": [9300.0, 8400.0, 7800.0], "log10_chance_per_collision": {"rev-vdW-DF2": [0.0, 0.0, 0.0], "r²SCAN+rVV10": [0.0, 0.0, 0.0], "optB88-vdW": [0.0, 0.0, 0.0], "RPBE": [-0.6, -1.3, -1.8], "range": [0.6, 1.3, 1.8], "range_without_RPBE": [0.0, 0.0, 0.0]}}}, "in_rev-vdW-DF2": {"apart": {"Al(CH3)2F*": "Al to 4 Al and 1 Ti; C to 1 Al; F to 1 Al", "Al(CH3)F*": "Al to 4 Al and 1 Ti; F to 1 Al", "CH3*": "C to 1 Al"}, "along_the_path": {"before": {"eV_against_the_top_on_the_structures_mesh": 0.0, "parting_Al1–C6_Å": 2.32, "bonded": "Al to 2 Al and 1 Ti; C to 1 Al; F to 1 Al"}, "top": {"eV_against_the_top_on_the_structures_mesh": 0.0, "parting_Al1–C6_Å": 2.47, "bonded": "Al to 2 Al and 1 Ti; C to 1 Al; F to 1 Al"}, "after": {"eV_against_the_top_on_the_structures_mesh": -0.03, "parting_Al1–C6_Å": 3.03, "bonded": "Al to 4 Al and 1 Ti; C to 1 Al; F to 1 Al"}}, "at_the_top": {"bonds_to_the_slab_Å": {"Al1–Al(s)": [2.67, 2.76], "Al1–Ti(s)": [2.78], "C6–Al(s)": [2.1], "F10–Al(s)": [1.88]}, "own_bonds_Å": {"Al1–C2": 1.97, "Al1–C6": 2.47, "Al1–F10": 1.88}, "bader_charge_e": -1.17, "bader_charges_e": {"Al1": 1.3, "C2": -0.71, "C6": -0.81, "F10": -0.97}, "work_function_eV": {"clean": 4.3, "with_it": 4.31}, "d_band_centre_of_the_bonded_atoms_when_clean_eV": 1.23, "largest_move_of_a_slab_atom_Å": 0.19, "wavenumbers_cm-1": "33i 70 91 99 115 143 158 192 227 231 337 396 426 565 621 638 651 659 1180 1188 1384 1390 1396 1409 2911 2915 2973 2986 2999 3004", "structure_Å": "Al1 0.00 0.00 1.50; C2 -0.21 1.06 3.14; H3 -1.21 1.54 3.19; H4 -0.08 0.46 4.05; H5 0.53 1.88 3.17; C6 -1.50 -1.80 2.27; H7 -1.80 -2.86 2.34; H8 -2.35 -1.21 2.64; H9 -0.68 -1.71 3.00; F10 1.38 -1.23 1.84; Ti(s) 0.02 0.31 -1.26; Al(s) -1.40 -1.86 0.18; Al(s) 1.47 -1.85 0.07"}}, "notes": ["No barrier was sought between the gas and its adsorbed state.", "In r²SCAN+rVV10 the top lies below the reactants or the products, so the barrier is only the rise to the higher of those."], "run_times": ["a search for a fragment's poses with the learned potential PET-MAD (94 atoms): 499 s on 16 vCPUs (AMD EPYC).", "a search for a step's saddles with the learned potential PET-MAD (94 atoms): 677 s on 16 vCPUs (AMD EPYC).", "rev-vdW-DF2 search for a saddle and its ends in our DFT code, with the learned potential PET-MAD choosing the steps (94 atoms): 476 s on 16 vCPUs (Intel Xeon).", "rev-vdW-DF2 relaxation of a slab in our DFT code (84 atoms): 22 s on 16 vCPUs (AMD EPYC).", "rev-vdW-DF2 single point on a slab in our DFT code, with a search for lower electronic states, 3 runs (84 to 94 atoms): 16 to 585 s each on 16 vCPUs (AMD EPYC, Intel Xeon).", "r²SCAN+rVV10 single point on a slab in our DFT code, with a search for lower electronic states, 2 runs (84 to 94 atoms): 87 to 116 s each on 16 vCPUs (AMD EPYC).", "optB88-vdW single point on a slab in our DFT code, with a search for lower electronic states, 2 runs (84 to 94 atoms): 23 to 84 s each on 16 vCPUs (AMD EPYC, Intel Xeon).", "RPBE single point on a slab in our DFT code, with a search for lower electronic states, 2 runs (84 to 94 atoms): 21 to 27 s each on 16 vCPUs (AMD EPYC).", "searches for saddles and their ends with a learned potential, and not DFT (94 atoms): 36 s on one shared H100.", "rev-vdW-DF2 force constants of an adsorbate by finite differences in our DFT code, 2 runs (94 atoms): 415 to 1,039 s each on 16 vCPUs (AMD EPYC, Intel Xeon)."]}